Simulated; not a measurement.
{"material": "Hf0.5Zr0.5O2 with Ba on 3.12% of the cation sites and compensating vacancies on 1.56% of the O sites, as a (001) film at +1% biaxial strain", "series": ["Hf0.5Zr0.5O2 with 1 X on cation sites and 1 anion vacancy, in a cell of 32 formula units, as a (001) film at +1% strain: the element X changes", "Hf0.5Zr0.5O2 with 1 Ba on cation sites and 1 anion vacancy, in a cell of 32 formula units, as a (001) film: the strain changes", "Fluorite oxides with 1 Ba on cation sites and 1 anion vacancy, in a cell of 32 formula units, as a (001) film at +1% strain: the host changes"], "method": "Plane-wave PAW DFT in our DFT code, with static nuclei, in a neutral periodic cell of 32 formula units, Zr16Hf15BaO63. Structures were searched with the learned potential PET-MAD, which also proposed the steps, and relaxed on r²SCAN+rVV10's forces at the k-point (¼, ¼, ¼). Values in r²SCAN, PBEsol and LDA are each relaxed again in that functional, on its own lattice, and HSE06's are single points on the r²SCAN+rVV10 structures. Energies, gaps and charges are taken on four k-points that include Γ, after a search for lower electronic states, which also tries spin in the main method, and in the others if the gap is narrow. A gap is between the last filled and the first empty level there, a defect's included. The smooth cutoff is centred at 570 eV, or 510 eV in HSE06. The film is a bulk cell with no surfaces, whose plane is held at this strain from the same composition's stress-free polar phase (positive is tensile). It can stretch and shear out of that plane. The polar phase's long axis is a, its polar and spacer layers alternate along b, and its polar axis is c. Space groups are those of the pure oxides. Each phase was tested for a plateau by relaxing its atoms further, towards 0.001 eV/Å, and then its cell if they moved, and any fall of over 0.5 meV per formula unit was kept. The cations are in one fixed quasi-random arrangement. Coordinations are Hoppe's effective ones, with their weighted bond lengths. PET-MAD tried each compensating vacancy or guest anion on each site in turn, separately in each stress-free phase. The search for the tetragonal phase leans against forms in which Hf and Zr lose their eighth bond, and of two searches for a sevenfold phase, one that keeps it whole is preferred to one that half collapses. Each rival phase is clamped to the same plane, in the lowest of the orientations that fit it best. The polar phase has the film's named orientation, and is listed again in its own lowest one, which is the fair match for its rivals. Lattices are in the first one's axes. The orientations that are tried follow the pure phase's shape and symmetry, so with dopants or vacancies an untried one can lie lower. The other methods keep the main one's orientations, which needn't be their lowest, as the functionals differ in how far they favour a denser one. A phase that wasn't found may last in an orientation that fits less well. Two cells' levels are lined up by the mean electrostatic potential at their O atoms. There is no vibrational, surface or interface energy.", "known_errors": ["The checks against measurements give mean differences, for r²SCAN+rVV10 unless another method is named. Our marks were set beforehand. A value's is in brackets, and changes between compositions or stresses have to be within 50% of their size, with 80% going the right way.", "The polar phase's lattice constants, against measured ones of HfO2 with Ce, Y or Zr and of ZrO2: 0.6% off on 16 values (mark 1%). This met our marks.", "The HSE06 gap, against a film of Hf0.5Zr0.5O2: 6% too high on 1 value (mark 10%). This met our marks.", "The tetragonal phase's energy over the monoclinic's at 0 K, against the heats of that change in hot HfO2 and ZrO2: 28% too high on 2 values (mark 30%); the change is 98% off. This missed our marks.", "Whether the dopants with which one lab found a high remanent polarisation (Y, La, Sr, Ba, Nd, Sm and Er) favour polar over monoclinic HfO2, at 6.25%, more than those with a low one (Al, Ga, In, Mg, Co and Ni): 42 of 42 pairs go the right way. This met our marks. The order within either group wasn't tested.", "Which way HfO2's phases move with more Y, Sr, Ba, Mg or Ce, against experiment: 5 of 6 go the right way. This met our marks. The wrong one is Mg's.", "Other dopants weren't checked, nor the effects of vacancies or strain.", "VASP's r²SCAN+rVV10 differs by 6% on 23 energies (of 36 meV per formula unit on average).", "In undoped crystals, on 33 energies (of 47 meV per formula unit on average), the differences from the RPA are 6% for r²SCAN+rVV10, 33% for r²SCAN, 13% for PBEsol, 35% for LDA and 50% for HSE06.", "A doped cell's stress-free phases are searched twice, the second time harder. So a lower form may remain.", "Another quasi-random arrangement of the dopants changed 84 energies between phases by 24% on average, and 28 meV per formula unit at most."], "doubts": ["Some of these results are doubtful; see the notes after them."], "energy_over_the_polar_phase_meV_per_formula_unit": {"monoclinic (P2₁/c)": {"r²SCAN+rVV10": -22.9, "r²SCAN": -34.6, "PBEsol": -38.4, "LDA": -28.8, "HSE06": -42.4, "methods_agree_on_the_sign": "yes"}, "antipolar orthorhombic (Pbca)": {"r²SCAN+rVV10": -22.1, "r²SCAN": -17.9, "PBEsol": -19.0, "LDA": -21.0, "HSE06": -14.2, "methods_agree_on_the_sign": "yes"}, "tetragonal (P4₂/nmc)": {"methods_agree_on_the_sign": "yes"}, "best-oriented polar": {"r²SCAN+rVV10": -5.7, "r²SCAN": -5.4, "PBEsol": -5.2, "LDA": -5.4, "HSE06": -4.1, "methods_agree_on_the_sign": "yes"}}, "lowest_of_these": {"r²SCAN+rVV10": "monoclinic or antipolar (within 2 meV)", "r²SCAN": "monoclinic", "PBEsol": "monoclinic", "LDA": "monoclinic", "HSE06": "monoclinic"}, "changes": {"from": "Hf0.5Zr0.5O2 with Ba on 3.12% of the cation sites and compensating vacancies on 1.56% of the O sites, as a (001) film at 0% biaxial strain", "the monoclinic (P2₁/c) phase's energy over that of the polar phase in the film's named orientation, in meV per formula unit": {"r²SCAN+rVV10": -3.5, "r²SCAN": -2.4, "PBEsol": -4.1, "LDA": -5.3, "HSE06": -3.0, "methods_agree_on_the_sign": "yes"}, "the antipolar orthorhombic (Pbca) phase's energy over that of the polar phase in the film's named orientation, in meV per formula unit": {"r²SCAN+rVV10": -6.0, "r²SCAN": -4.5, "PBEsol": -5.6, "LDA": -6.5, "HSE06": -1.9, "methods_agree_on_the_sign": "too close to tell"}, "the tetragonal (P4₂/nmc) phase's energy over that of the polar phase in the film's named orientation, in meV per formula unit": {"r²SCAN+rVV10": 1.8, "r²SCAN": -1.6, "PBEsol": 1.5, "LDA": 6.5, "HSE06": -0.8, "methods_agree_on_the_sign": "too close to tell", "note": "In the other case the tetragonal cell has lost many of its eighth bonds."}, "the best-oriented polar phase's energy over that of the polar phase in the film's named orientation, in meV per formula unit": {"r²SCAN+rVV10": -5.7, "r²SCAN": -5.4, "PBEsol": -5.2, "LDA": -5.4, "HSE06": -4.1, "methods_agree_on_the_sign": "yes"}, "the polar phase's gap, in eV": {"r²SCAN+rVV10": -0.08, "r²SCAN": -0.07, "PBEsol": -0.06, "LDA": -0.07, "HSE06": -0.09, "methods_agree_on_the_sign": "yes"}, "the polar phase's last filled and first empty levels, in eV": {"HSE06": [0.0, -0.09]}}, "phases": {"polar orthorhombic (Pca2₁)": {"search": "PET-MAD relaxed 17 starts, of which 17 kept this phase, and r²SCAN+rVV10 refined 1.", "r²SCAN+rVV10": {"a_b_c_A": [5.325, 5.093, 5.06], "angles_deg": [90.0, 90.2, 90.0], "volume_per_cation_site_A3": 34.31, "by_element": {"Ba": {"coordination": 7.0, "bond_A": 2.605, "bader_charge_e": 1.53}, "Hf": {"coordination": 6.6, "bond_A": 2.135, "bader_charge_e": 2.73}, "Zr": {"coordination": 6.6, "bond_A": 2.15, "bader_charge_e": 2.69}, "O": {"coordination": 3.3, "bond_A": 2.143, "bader_charge_e": -1.36}}, "mean_anion_shifts_from_fluorite_A": {"tetragonal_along_a": 0.363, "polar_along_c": 0.278, "antipolar_along_c": 0.276}, "mean_stress_in_the_plane_GPa": 4.2, "rms_shift_from_the_pure_phase_A": 0.13}, "r²SCAN": {"a_b_c_A": [5.341, 5.105, 5.078], "angles_deg": [90.0, 90.2, 90.0]}, "PBEsol": {"a_b_c_A": [5.315, 5.088, 5.052], "angles_deg": [90.0, 90.2, 90.0]}, "LDA": {"a_b_c_A": [5.269, 5.049, 5.007], "angles_deg": [90.1, 90.2, 90.0]}, "gap_eV": {"r²SCAN+rVV10": 4.24, "r²SCAN": 4.26, "PBEsol": 3.73, "LDA": 3.73, "HSE06": 5.32}, "lowest_sites_found": [{"what": "anion vacancy", "bonded_sites": ["Ba", "Hf", "Zr"], "nearest_dopant_A": 2.0}]}, "monoclinic (P2₁/c)": {"search": "PET-MAD relaxed 20 starts, of which 20 kept this phase, and r²SCAN+rVV10 refined 3.", "r²SCAN+rVV10": {"a_b_c_A": [5.325, 5.093, 5.234], "angles_deg": [98.7, 90.1, 90.0], "volume_per_cation_site_A3": 35.07, "by_element": {"Ba": {"coordination": 5.9, "bond_A": 2.561, "bader_charge_e": 1.54}, "Hf": {"coordination": 6.7, "bond_A": 2.132, "bader_charge_e": 2.72}, "Zr": {"coordination": 6.6, "bond_A": 2.147, "bader_charge_e": 2.68}, "O": {"coordination": 3.4, "bond_A": 2.141, "bader_charge_e": -1.35}}, "mean_stress_in_the_plane_GPa": 3.3}, "r²SCAN": {"a_b_c_A": [5.341, 5.105, 5.267], "angles_deg": [98.9, 90.1, 90.0]}, "PBEsol": {"a_b_c_A": [5.315, 5.088, 5.245], "angles_deg": [99.1, 90.1, 90.0]}, "LDA": {"a_b_c_A": [5.269, 5.049, 5.191], "angles_deg": [99.0, 90.1, 90.0]}, "gap_eV": {"r²SCAN+rVV10": 4.28, "r²SCAN": 4.26, "PBEsol": 3.72, "LDA": 3.72, "HSE06": 5.38}, "last_filled_and_first_empty_levels'_shifts_from_the_polar_phase_eV": {"HSE06": [0.0, 0.06]}, "lowest_sites_found": [{"what": "anion vacancy", "bonded_sites": ["Ba", "Hf", "Zr"], "nearest_dopant_A": 2.1}]}, "antipolar orthorhombic (Pbca)": {"search": "PET-MAD relaxed 18 starts, of which 18 kept this phase, and r²SCAN+rVV10 refined 2.", "r²SCAN+rVV10": {"a_b_c_A": [5.325, 5.093, 4.992], "angles_deg": [89.7, 89.8, 90.0], "volume_per_cation_site_A3": 33.84, "by_element": {"Ba": {"coordination": 7.3, "bond_A": 2.633, "bader_charge_e": 1.54}, "Hf": {"coordination": 6.7, "bond_A": 2.132, "bader_charge_e": 2.73}, "Zr": {"coordination": 6.7, "bond_A": 2.15, "bader_charge_e": 2.68}, "O": {"coordination": 3.3, "bond_A": 2.14, "bader_charge_e": -1.35}}, "mean_stress_in_the_plane_GPa": 2.1}, "r²SCAN": {"a_b_c_A": [5.341, 5.105, 5.007], "angles_deg": [89.8, 89.8, 90.0]}, "PBEsol": {"a_b_c_A": [5.315, 5.088, 4.987], "angles_deg": [89.7, 89.8, 90.0]}, "LDA": {"a_b_c_A": [5.269, 5.049, 4.944], "angles_deg": [89.7, 89.8, 90.0]}, "gap_eV": {"r²SCAN+rVV10": 4.39, "r²SCAN": 4.4, "PBEsol": 3.86, "LDA": 3.86, "HSE06": 5.51}, "last_filled_and_first_empty_levels'_shifts_from_the_polar_phase_eV": {"HSE06": [-0.07, 0.11]}, "lowest_sites_found": [{"what": "anion vacancy", "bonded_sites": ["Ba", "Hf", "Hf"], "nearest_dopant_A": 2.0}]}, "tetragonal (P4₂/nmc)": {"search": "PET-MAD relaxed 19 starts, of which 19 kept this phase, and r²SCAN+rVV10 refined 1.", "r²SCAN+rVV10": {"a_b_c_A": [5.325, 5.093, 5.1], "angles_deg": [89.1, 90.3, 90.0], "volume_per_cation_site_A3": 34.57, "by_element": {"Ba": {"coordination": 8.2, "bond_A": 2.634, "bader_charge_e": 1.56}, "Hf": {"coordination": 6.2, "bond_A": 2.121, "bader_charge_e": 2.73}, "Zr": {"coordination": 6.4, "bond_A": 2.149, "bader_charge_e": 2.69}, "O": {"coordination": 3.2, "bond_A": 2.138, "bader_charge_e": -1.36}}, "mean_stress_in_the_plane_GPa": 3.8, "rms_shift_from_the_pure_phase_A": 0.34, "share_of_Hf_and_Zr_with_eight_bonds_of_those_that_vacancies_allow": 0.41}, "r²SCAN": {"a_b_c_A": [5.341, 5.105, 5.122], "angles_deg": [88.9, 90.0, 90.0]}, "PBEsol": {"a_b_c_A": [5.315, 5.088, 5.095], "angles_deg": [88.9, 90.3, 90.0]}, "LDA": {"a_b_c_A": [5.269, 5.049, 5.043], "angles_deg": [89.1, 90.4, 90.0]}, "gap_eV": {"r²SCAN+rVV10": 4.58, "r²SCAN": 4.64, "PBEsol": 4.09, "LDA": 3.93, "HSE06": 5.73}, "last_filled_and_first_empty_levels'_shifts_from_the_polar_phase_eV": {"HSE06": [-0.06, 0.34]}, "lowest_sites_found": [{"what": "anion vacancy", "bonded_sites": ["Ba", "Hf", "Hf", "Hf"], "nearest_dopant_A": 2.4}]}, "best-oriented polar": {"search": "PET-MAD relaxed 18 starts, of which 18 kept this phase, and r²SCAN+rVV10 refined 2.", "r²SCAN+rVV10": {"a_b_c_A": [5.325, 5.093, 5.024], "volume_per_cation_site_A3": 34.06, "by_element": {"Ba": {"coordination": 6.9, "bond_A": 2.601, "bader_charge_e": 1.53}, "Hf": {"coordination": 6.6, "bond_A": 2.131, "bader_charge_e": 2.73}, "Zr": {"coordination": 6.6, "bond_A": 2.146, "bader_charge_e": 2.68}, "O": {"coordination": 3.3, "bond_A": 2.139, "bader_charge_e": -1.35}}, "mean_stress_in_the_plane_GPa": 1.9}, "r²SCAN": {"a_b_c_A": [5.341, 5.105, 5.038]}, "PBEsol": {"a_b_c_A": [5.315, 5.088, 5.017]}, "LDA": {"a_b_c_A": [5.269, 5.049, 4.975]}, "gap_eV": {"r²SCAN+rVV10": 4.32, "r²SCAN": 4.32, "PBEsol": 3.79, "LDA": 3.79, "HSE06": 5.4}, "last_filled_and_first_empty_levels'_shifts_from_the_polar_phase_eV": {"HSE06": [-0.02, 0.06]}}, "non-polar orthorhombic (Pbcn)": {"not_found": "It wasn't found without stress, so it wasn't tried as a film."}}, "r²SCAN+rVV10_structure_of_the_polar_phase": {"cell_A": [[10.649, 0.0, 0.0], [0.0, 10.186, 0.0], [-0.035, -0.009, 10.121]], "fractional_positions": {"Ba": "0.9915 0.9705 0.9870", "Hf": "0.0194 0.0109 0.5000; 0.9854 0.2452 0.7512; 0.0191 0.5029 0.4976; 0.9848 0.7392 0.2606; 0.2669 0.2419 0.4993; 0.2721 0.7453 0.5021; 0.4820 0.2442 0.2498; 0.4850 0.2438 0.7506; 0.5120 0.5059 0.0017; 0.5175 0.5081 0.5027; 0.4839 0.7430 0.2530; 0.7354 0.0144 0.7459; 0.7630 0.2470 0.0016; 0.7700 0.2424 0.4991; 0.7472 0.7370 0.0130", "Zr": "0.9872 0.2404 0.2453; 0.0160 0.5164 0.0022; 0.9913 0.7340 0.7288; 0.2326 0.0099 0.2516; 0.2380 0.0123 0.7487; 0.2601 0.2402 0.9980; 0.2358 0.5102 0.2494; 0.2373 0.5070 0.7517; 0.2725 0.7441 0.0009; 0.5150 0.0126 0.0011; 0.5181 0.0126 0.4984; 0.4886 0.7439 0.7501; 0.7362 0.0148 0.2465; 0.7344 0.5056 0.2554; 0.7372 0.5081 0.7537; 0.7645 0.7461 0.5031", "O": "0.1374 0.1471 0.1295; 0.1167 0.1459 0.3767; 0.1357 0.1449 0.6209; 0.1237 0.1605 0.8666; 0.0669 0.4140 0.1782; 0.1836 0.4082 0.4290; 0.0687 0.4120 0.6772; 0.1848 0.4191 0.9329; 0.1353 0.6509 0.1262; 0.1161 0.6418 0.3775; 0.1396 0.6437 0.6221; 0.1106 0.6541 0.8741; 0.0738 0.9042 0.2164; 0.1901 0.9153 0.4475; 0.0650 0.9138 0.6911; 0.2082 0.9071 0.9229; 0.3861 0.1088 0.1237; 0.3671 0.1107 0.3749; 0.3885 0.1113 0.6241; 0.3683 0.1097 0.8736; 0.3183 0.3437 0.1802; 0.4336 0.3442 0.4295; 0.3185 0.3430 0.6779; 0.4320 0.3437 0.9260; 0.3875 0.6071 0.1269; 0.3659 0.6102 0.3759; 0.3891 0.6083 0.6248; 0.3664 0.6092 0.8751; 0.3241 0.8436 0.1807; 0.4366 0.8439 0.4288; 0.3232 0.8422 0.6788; 0.4497 0.8393 0.9316; 0.6307 0.1482 0.1233; 0.6175 0.1464 0.3726; 0.6372 0.1486 0.6232; 0.6115 0.1420 0.8736; 0.5666 0.4080 0.1782; 0.6823 0.4085 0.4311; 0.5693 0.4121 0.6822; 0.6821 0.4146 0.9313; 0.6297 0.6413 0.1331; 0.6130 0.6449 0.3810; 0.6398 0.6439 0.6310; 0.6129 0.6422 0.8816; 0.5758 0.9049 0.1752; 0.6867 0.9120 0.4281; 0.5722 0.9118 0.6783; 0.7097 0.9125 0.9285; 0.8718 0.1210 0.1287; 0.8697 0.1052 0.3763; 0.8883 0.1092 0.6231; 0.8512 0.1335 0.8624; 0.8194 0.3502 0.1755; 0.9322 0.3429 0.4250; 0.8181 0.3466 0.6719; 0.9279 0.3607 0.9197; 0.8809 0.6121 0.1248; 0.8639 0.6092 0.3771; 0.8873 0.6015 0.6230; 0.8665 0.6487 0.8771; 0.8274 0.8477 0.1709; 0.9374 0.8363 0.4421; 0.8231 0.8457 0.6830"}}, "notes_on_the_results": {"doubts": ["The cell that is listed as tetragonal is so only on average. It has distorted with the cell's own period, and only 41% of the Hf and Zr that could have eight bonds keep them. An undistorted tetragonal phase would lie higher."]}, "run_times": ["one phase's search with PET-MAD, and its r²SCAN+rVV10 relaxations in our DFT code, 5 runs (95 atoms): 437 to 1,236 s each on 4 vCPUs (AMD EPYC).", "one phase's search with PET-MAD, and its r²SCAN+rVV10 relaxations in our DFT code, 5 runs (95 atoms): 582 to 2,456 s each on 8 vCPUs (AMD EPYC).", "tighter r²SCAN+rVV10 relaxations of the phases in our DFT code, 6 runs (95 atoms): 69 to 114 s each on 8 vCPUs (AMD EPYC 9755, Intel Xeon).", "one phase's r²SCAN+rVV10 relaxations in our DFT code as a clamped film, with starts and steps from PET-MAD, 5 runs (95 atoms): 147 to 356 s each on 8 vCPUs (AMD EPYC, AMD EPYC 9755, Intel Xeon Platinum 8488C).", "r²SCAN+rVV10 single points in our DFT code, with a search for lower electronic states and Bader charges (95 atoms): 1,863 s on 8 vCPUs (AMD EPYC 9755).", "the phases, bands and saddle relaxed again in r²SCAN, in our DFT code, with steps from PET-MAD (95 atoms): 4,137 s on 8 vCPUs (AMD EPYC 9755).", "tighter r²SCAN relaxations of the phases in our DFT code (95 atoms): 348 s on 8 vCPUs (AMD EPYC 9755).", "r²SCAN single points in our DFT code, with a search for lower electronic states (95 atoms): 1,057 s on 8 vCPUs (AMD EPYC 9755).", "the phases, bands and saddle relaxed again in PBEsol, in our DFT code, with steps from PET-MAD (95 atoms): 2,918 s on 8 vCPUs (AMD EPYC 9755).", "tighter PBEsol relaxations of the phases in our DFT code (95 atoms): 212 s on 8 vCPUs (AMD EPYC 9755).", "PBEsol single points in our DFT code, with a search for lower electronic states (95 atoms): 176 s on 8 vCPUs (AMD EPYC 9755).", "the phases, bands and saddle relaxed again in LDA, in our DFT code, with steps from PET-MAD (95 atoms): 1,756 s on 8 vCPUs (AMD EPYC 9755).", "tighter LDA relaxations of the phases in our DFT code (95 atoms): 218 s on 8 vCPUs (AMD EPYC 9755).", "LDA single points in our DFT code, with a search for lower electronic states (95 atoms): 166 s on 8 vCPUs (AMD EPYC 9755).", "HSE06 single points in our DFT code, with a search for lower electronic states, 3 runs (95 atoms): 16 to 101 s each on one H100."]}